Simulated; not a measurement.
{"formula": "InGa2Sb3", "space_group": "Cc", "property": "surface energy and band edges", "of": {"face": "(0 2 1)", "terminations": ["In, with Sb at 0.60 Å beneath it as cut", "Sb, with Ga at 0.51 Å beneath it as cut"]}, "method": {"name": "r²SCAN+rVV10 on a slab, with HSE06 for the band edges that are marked so", "program": "dft", "known_error": "We haven't tested such a face's values against measurement."}, "notes": ["The cut breaks 5.4 In–Sb (2.80 to 2.81 Å) and 4.0 Ga–Sb (2.65 to 2.66 Å) bonds per nm², for the two new faces together.", "The slab's two sides differ, so its energy and stress are their means, and any pair of numbers is in the order of the terminations.", "The slab is bare and stoichiometric. A learned potential (PET-OMat) chose its cut and starting positions, from which r²SCAN+rVV10 relaxed it, with its middle held. A reconstruction may have been missed.", "The remaining notes are on the crystal's structure and ground state.", "The ground state's two gaps alone don't show whether spin–orbit coupling has inverted the bands.", "With spin–orbit coupling a gap in r²SCAN+rVV10 is usually too narrow, unless the bands are inverted, so it needn't be nearer the real one than the gap without."], "caution": "Some of these results are doubtful; see the notes after them.", "structure": {"cell": {"a": 7.64, "b": 13.249, "c": 7.629, "beta": 109.3}, "sites": [["In", "4a", 0, 0.0855, 0], ["Ga", "4a", 0.0002, 0.4168, -0.0002], ["Ga", "4a", 0.4995, 0.246, 0.9993], ["Sb", "4a", 0.3652, 0.4079, 0.1119], ["Sb", "4a", 0.3684, 0.2412, 0.6294], ["Sb", "4a", 0.3898, 0.0817, 0.1312]], "relaxed_in": "r²SCAN+rVV10", "starting_structure": "a calculated one from the Alexandria database", "slab": {"atoms": 60, "thickness_A": 24.4, "surface_cell": {"a": 7.64, "b": 9.87, "gamma": 97.6}}}, "values": {"mean_surface_energy_J_per_m2": 0.71, "ionisation_energy_eV": null, "electron_affinity_eV": null, "mean_tensile_surface_stress_averaged_over_directions_N_per_m": 0.4, "outer_atoms_move_out_from_slab_middle_A": [{"In": -0.69}, {"Sb": -0.17}]}, "ground_state": {"method": "r²SCAN+rVV10", "program": "dft", "energy_above_hull_meV_per_atom": 7, "magnetic_order": "none"}, "notes_on_the_results": {"notes": ["Once relaxed, the slab seems to have an electric field inside, which tilts its levels from one face to the other. So its levels are unreliable, and aren't given as values.", "Relaxing forms new In–In bonds of 2.82 Å.", "It moves In atoms by up to 1.1 Å, so the values are of a face that has rearranged, and may no longer end as it was cut.", "The values leave out spin–orbit coupling, which takes the crystal's gap from 0.32 to 0.10 eV, and can move both band edges. If it inverts the bands, the real face may have states that cross the gap.", "Another cut of this face gives 0.71 J/m², as the mean of its two sides.", "The remaining notes are on the crystal's structure and ground state.", "In r²SCAN+rVV10, a gap as narrow as this crystal's is often half the real one, or less."]}, "run_times": {"this_property": ["The learned potential PET-OMat, first guess at the structure, which DFT may not use (12 atoms): 8 s on 4 vCPUs (Intel Xeon).", "The learned potential PET-OMat, screening and relaxations of candidate slabs, 5 runs (at most 128 atoms): from 48 s (1 face) to 4.6 min (14 faces) on 16 vCPUs, summing to 9.3 min.", "r²SCAN+rVV10 relaxation in a fixed cell, 6 runs (9 k-points, cell with vacuum): from 29 s (24 atoms, 4 steps) to 1.9 min (60 atoms, 7 steps) on 16 vCPUs, summing to 7.2 min.", "r²SCAN+rVV10 single point, 8 runs: from 15 s (12 atoms, 80 k-points) to 6.8 min (12 atoms, 672 k-points) on 4 vCPUs, summing to 16 min.", "r²SCAN+rVV10 single point (36 atoms, 16 k-points, cell with vacuum): 4 s on one H100 GPU.", "r²SCAN+rVV10 single point, 25 runs: from 14 s (12 atoms, 96 k-points) to 7.5 min (72 atoms, 32 k-points, cell with vacuum) on 16 vCPUs (AMD EPYC), summing to 45 min.", "r²SCAN+rVV10 single point with band energies, 3 runs (cell with vacuum): from 75 s (36 atoms, 16 k-points, bands at 20 k-points) to 4.7 min (60 atoms, 12 k-points, bands at 17 k-points) on 16 vCPUs (AMD EPYC), summing to 9.1 min.", "r²SCAN+rVV10 single point with band energies, 2 runs (12 atoms, bands at 1 k-point): 18 s (36 k-points) and 21 s (4×4×4 k-mesh) on 4 vCPUs.", "HSE06 single point with band energies (12 atoms, 36 k-points, bands at 1 k-point): 40 s on 16 vCPUs (AMD EPYC).", "HSE06 single point, 3 runs (cell with vacuum): from 11 min (24 atoms, 9 k-points) to 35 min (36 atoms, 6 k-points) on 16 vCPUs (AMD EPYC), summing to 80 min.", "Together these used 42 vCPU-hours and 4 s of an H100.", "These runs were for 8 cuts of its faces together."]}}